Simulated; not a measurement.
{"formula": "NaAsS2", "space_group": "P2_1/c", "property": "relaxed structure and ground state", "method": {"name": "SCAN", "program": "VASP 6.6.1", "in_general": "The crystal is relaxed with density functional theory in VASP, a plane-wave PAW code, using SCAN, a meta-GGA functional, with spin. DFT starts from a learned potential's guess (PET-MAD or PET-OMat) where that lies near the starting structure, and from the starting structure too where the guess goes far. A few collinear magnetic orders are tried wherever a moment survives, and the relaxation keeps the starting symmetry unless such an order lowers it. All this is at 0 K, for perfectly ordered crystals, without zero-point energy, spin–orbit coupling, a Hubbard U or long-range dispersion forces. VASP gives the energies, forces and stresses, and our own optimiser moves the atoms and the cell, with the stress corrected for the finite cutoff."}, "caution": "Some of these results are doubtful; see the notes after them.", "values": {"volume_Å3_per_atom": 23.22, "density_g_per_cm3": 2.9, "formation_energy_eV_per_atom": -0.736, "band_gap_eV": 1.5, "least_direct_gap_eV": 1.5, "magnetic_order": "none"}, "structure": {"cell": {"a": 5.811, "b": 11.469, "c": 5.575, "beta": 90.35}, "sites": [["Na", "4e", -0.0026, 0.1248, 0.2619], ["As", "4e", 0.4409, 0.1441, 0.7462], ["S", "4e", 0.0681, 0.1257, 0.7627], ["S", "4e", 0.496, 0.6595, 0.1681]], "relaxed_in": "SCAN", "starting_structure": "a measured one from the Crystallography Open Database", "before_relaxation": {"space_group": "P2_1/c", "cell": {"a": 5.859, "b": 11.291, "c": 5.569, "beta": 92.95}, "sites": [["Na", "4e", 0.0095, 0.1246, 0.2687], ["As", "4e", 0.4606, 0.1416, 0.7779], ["S", "4e", 0.0922, 0.1242, 0.7753], ["S", "4e", 0.4768, 0.6607, 0.1303]]}}, "measured": ["Measured at an unlisted temperature: a = 5.859 Å, b = 11.291 Å, c = 5.569 Å and β = 92.95° (Palazzi and Jaulmes, Acta Crystallographica B 33, 908, 1977; COD 2107325). The relaxed volume is 1.0% larger. In the measured cell, the relaxed fractional coordinates put every atom within 0.24 Å of its measured place."], "notes_on_the_results": {"notes": ["Relaxed NaAsS₂: space group P2_1/c, 16 atoms in the primitive cell, 23.22 Å³ per atom, 2.90 g/cm³", "Neighbours: Na has 6 S at 2.82 to 2.99 Å [NaS₆ octahedron, angles 74 to 106°]. As has 3 S (1 at 2.18, 1 at 2.33 and 1 at 2.35 Å) [AsS₃ trigonal pyramid]. S1 has 1 As at 2.18 Å and 4 Na (2 at 2.82, 1 at 2.89 and 1 at 2.90 Å). S2 has 2 As at 2.33 and 2.35 Å (104° apart) and 2 Na at 2.92 and 2.99 Å. The shortest Na–Na distance is 3.90 Å.", "DFT ends in this structure from a learned potential's guess. From the starting structure it ends in a similar one, which isn't clearly lower.", "Formation energy: −0.736 eV per atom, from bcc Na (space group Im-3m), grey As (space group R-3m) and orthorhombic S₈ (space group Fddd).", "Magnetism: no moments survive from a start with parallel spins.", "Band gap (SCAN): 1.50 eV, direct, at the zone-boundary point k = (0.5, 0, 0). Here k is in the reciprocal axes of the conventional cell."]}, "run_times": {"this_calculation": ["VASP, SCAN single point, 2 runs (16 atoms, 16 k-points, spin-polarised, light settings): 6.2 to 8.9 min each on 4 vCPUs.", "VASP, SCAN single point, 2 runs (16 atoms, 60 k-points): 2.8 to 3.6 min each on 16 vCPUs (AMD EPYC).", "The learned potential PET-OMat, finite-difference Hessian to precondition DFT's relaxation, 3 runs (16 atoms): 9 to 11 s each on 4 vCPUs (AMD EPYC), summing to 29 s.", "VASP, SCAN relaxation, 3 runs (16 atoms): from 4.3 min (16 k-points, 3 steps) to 7.0 min (8 k-points, 7 steps) on 16 vCPUs (AMD EPYC), summing to 17 min.", "VASP, SCAN single point with band energies (16 atoms, 24 k-points, bands at 83 k-points): 14 min on 16 vCPUs (AMD EPYC).", "Together these used 11 vCPU-hours."]}}